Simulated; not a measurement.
{"formula": "MgTiPtGa", "space_group": "F-43m", "property": "orbital make-up of the electronic states", "method": {"name": "r²SCAN, with Löwdin's projections of the states", "program": "our DFT code", "known_error": "In our tests on 61 crystals, our DFT code and VASP agreed within 0.05 eV on a centre and 1 point on a share nine times in ten, but another choice of orbitals often changes a share by 10 to 60% of itself, and typically moves a centre by 0.1 eV, or by 0.3 for an early metal's d and 0.7 for a metal's p."}, "notes": ["Our DFT code projects the states on free atoms' orbitals, made orthogonal by Löwdin's method, and our own script averages over energy, so counts and shares are approximate.", "A shell's centre is the mean energy of the middle 80% of its filled states, over all its element's atoms, and its marks are the means around their 10% and 90% points. Its count includes its share of the bonds, so a formally empty shell has one too.", "Energies are from the Fermi level, and states are counted down to −12 eV, or −17 for Ti 3d, Ga 4s and Ga 4p. A shell may have gaps between its marks, so its centre is a mean and needn't be a level. Weight in a distant band can pull a mark far out, and the centre too.", "Densities of states are of both spins, and are converged to about 5%, except beside narrow peaks and in dips. Those at the Fermi level are averaged over about 0.1 eV, so beside a steep edge they take in its tail.", "The rest of the states lies in shells that aren't named, such as most elements' outer s, or in no orbital, as between the atoms. Most metals' empty p shells aren't projected on, so their neighbours' counts and shares take in part of that weight.", "These states are calculated without spin–orbit coupling, which would split Pt 5d."], "structure": {"cell": {"a": 6.339}, "sites": [["Mg", "4a", 0, 0, 0], ["Ti", "4b", 0.5, 0.5, 0.5], ["Pt", "4c", 0.25, 0.25, 0.25], ["Ga", "4d", 0.75, 0.75, 0.75]], "relaxed_in": "r²SCAN", "starting_structure": "a calculated one from the Alexandria database"}, "values": {"filled_shells": {"Ti 3d": {"electrons_per_atom": 3.0, "centre_eV": -2.37, "lower_mark_eV": -5.3, "upper_mark_eV": -0.5}, "Pt 5d": {"electrons_per_atom": 9.1, "centre_eV": -4.11, "lower_mark_eV": -5.2, "upper_mark_eV": -2.5}, "Ga 4s": {"electrons_per_atom": 1.4, "centre_eV": -7.17, "lower_mark_eV": -9.1, "upper_mark_eV": -2.2}, "Ga 4p": {"electrons_per_atom": 2.9, "centre_eV": -3.55, "lower_mark_eV": -6.3, "upper_mark_eV": -1.0}}, "states_at_the_fermi_level_per_eV_per_atom": 0.49, "mean_states_per_eV_per_atom_in_ranges_from_the_fermi_level": {"−1.5 to 0 eV": 0.41, "−0.3 to 0 eV": 0.35, "0 to 0.3 eV": 0.51, "0 to 1.5 eV": 0.91}, "shares_at_the_fermi_level_percent": {"Ti 3d": 50, "Pt 5d": 18, "Ga 4p": 17, "Ga 4s": 3, "the rest": 13}, "states_at_the_fermi_level_per_eV_per_atom_of_its_element": {"Ti 3d": 0.98, "Pt 5d": 0.34, "Ga 4s": 0.059, "Ga 4p": 0.32}}, "ground_state": {"method": "r²SCAN", "program": "our DFT code", "energy_above_hull_meV_per_atom": 106, "magnetic_order": "none"}, "notes_on_the_results": {"notes": ["Within 1.5 eV of the Fermi level the density of states, per eV and atom and averaged over about 0.1 eV, is highest (1.93) at +0.55 eV. It stays above half of that from +0.28 to +0.83 eV. Within 1.5 eV of the Fermi level it is lowest (0.21) at −0.50 eV."]}, "run_times": {"this_property": ["Our DFT code, r²SCAN single point with density of states (4 atoms, 10×10×10 k-mesh, 18×18×18 k-mesh for the density of states): 30 s on 4 vCPUs (Intel Xeon)."]}}